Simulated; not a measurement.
{"formula": "ZnMoF5", "space_group": "C2/c", "property": "surface energy and band edges", "of": {"face": "(1 1 -1)", "terminations": ["F, with F at 1.58 Å beneath it as cut", "F, with Zn at 0.52 Å, F at 0.68 Å, F at 0.97 Å and Mo at 1.77 Å beneath it as cut"]}, "method": {"name": "r²SCAN+U (U = 2.7 eV on Mo) on a slab", "program": "dft"}, "notes": ["The cut isn't flat, but goes round some atoms.", "The cut breaks 9.8 Zn–F (1.91 to 2.30 Å) and 2.4 Mo–F (2.09 Å) bonds per nm², besides 7.3 Zn–F (2.64 Å) contacts, for the two new faces together.", "The slab's two sides differ, so its energy and stress are their means, and any pair of numbers is in the order of the terminations.", "With a U, the d or f electrons at a face may have several states, and no other was sought.", "The slab is bare and stoichiometric. A learned potential (PET-OMat) chose its cut.", "The remaining notes are on the crystal's structure and ground state.", "The gap in r²SCAN+U may be too narrow, but a U on Mo or W can also open a gap in a crystal that is really a metal.", "r²SCAN+U can choose the wrong magnetic order, or give one to a crystal that really has none."], "caution": "Some of these results are doubtful; see the notes after them.", "values": {"mean_surface_energy_J_per_m2": null, "ionisation_energy_eV": null, "electron_affinity_eV": null}, "structure": {"cell": {"a": 8.568, "b": 6.447, "c": 7.668, "beta": 115.16}, "sites": [["Zn", "4e", 0, 0.5156, 0.25], ["Mo", "4a", 0, 0, 0], ["F", "4e", 0, 0.8724, 0.25], ["F", "8f", 0.0311, 0.308, 0.455], ["F", "8f", 0.2424, 0.4383, 0.8503]], "relaxed_in": "r²SCAN+U (U = 2.7 eV on Mo)", "starting_structure": "a calculated one from the Alexandria database", "slab": {"atoms": 70, "thickness_A": 23.4, "surface_cell": {"a": 5.36, "b": 7.72, "gamma": 81.7}}}, "ground_state": {"method": "r²SCAN+U", "program": "dft", "energy_above_hull_meV_per_atom": 64, "magnetic_order": "antiferromagnetic", "kind_of_order_is_decided_in_this_method": false}, "notes_on_the_results": {"notes": ["As cut, the slab has an electric field inside, from a polar cut or from charge that passes between its sides, and it wasn't relaxed. Another termination of this face needn't have one. Such a field tilts a slab's levels, and makes its energy depend on its thickness. So its figures are unreliable, and none is given as a value.", "The remaining notes are on the crystal's structure and ground state.", "The crystal's relaxation moved far from the starting structure.", "The magnetic order is undecided, since the lowest states are too close to rank with confidence.", "The gap depends on the order: in r²SCAN+U and on the same k-points, another state, with a net moment of 3.0 μB per formula unit, has a gap that is 0.32 eV narrower."], "on_the_method": {"known_error": "None applies, since it gives no value."}}, "run_times": {"this_property": ["The learned potential PET-OMat, first guess at the structure, which DFT may not use (14 atoms): 10 s on 4 vCPUs (AMD EPYC).", "The learned potential PET-OMat, screening and relaxations of candidate slabs, 4 runs: from 2.9 min (at most 96 atoms, 1 face) to 11 min (at most 96 atoms, 15 faces) on 16 vCPUs, summing to 20 min.", "r²SCAN+U relaxation in a fixed cell, 6 runs (spin-polarised, cell with vacuum): from 60 s (42 atoms, 9 k-points, 12 steps) to 4.8 min (84 atoms, 6 k-points, 13 steps) on 16 vCPUs (AMD EPYC), summing to 16 min.", "r²SCAN+U single point, 16 runs (spin-polarised): from 8 s (14 atoms, 60 k-points) to 28 min (70 atoms, 77 k-points, cell with vacuum) on 16 vCPUs (AMD EPYC), summing to 49 min.", "r²SCAN+U single point with band energies, 2 runs (12 k-points, spin-polarised, cell with vacuum): 2.0 min (70 atoms, bands at 29 k-points) and 4.3 min (84 atoms, bands at 20 k-points) on 16 vCPUs (AMD EPYC).", "r²SCAN+U single point with band energies (14 atoms, 45 k-points, bands at 1 k-point, spin-polarised): 19 s on 4 vCPUs (AMD EPYC).", "HSE06 single point with band energies (14 atoms, 45 k-points, bands at 2 k-points, spin-polarised): 32 s on 16 vCPUs (AMD EPYC).", "PBEsol+U single point (14 atoms, 16 k-points, spin-polarised): 8 s on 4 vCPUs (AMD EPYC).", "HSE06 single point (14 atoms, 45 k-points, spin-polarised): 2.5 min on 16 vCPUs (AMD EPYC).", "HSE06 single point (56 atoms, 4 k-points, spin-polarised, cell with vacuum): 2.2 min on 16 vCPUs (AMD EPYC).", "Together these used 26 vCPU-hours.", "These runs were for 6 cuts of its faces together."]}}